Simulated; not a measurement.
{"step": "CCCHO* → HCO* + C2*", "face": "Ir(100)", "about": "Part of a network of reactions for the thermal atomic layer deposition of Ir on itself. The slab was cut from the crystal at rev-vdW-DF2's lattice (a = 3.859 Å), and is 7.7 Å thick, with its lowest 60% of atoms held. In rev-vdW-DF2 its surface energy is 22% above that of the lowest face that was tried, (111). In rev-vdW-DF2's tests of this slab with Cl, CO and an adatom, a finer k-mesh than the energies' moved an energy of adsorption by up to 0.009 eV (0.5%), a wider cell (where the site was the same) by 0.02 eV (0.9%), and more held layers by 0.06 eV (3.3%), where the percentages are of those energies' mean size. This face is as it was cut. A real clean Ir(100) takes on a denser, nearly hexagonal top layer, which many adsorbates undo, and which wasn't calculated.", "method": "Plane-wave PAW DFT in our DFT code. rev-vdW-DF2 made the structures and vibrations, from starts that learned potentials proposed, and r²SCAN+rVV10, optB88-vdW and RPBE are single points on those structures. optB88-vdW is close kin to rev-vdW-DF2, so their agreement shows little, and RPBE has no dispersion, so it binds large fragments too weakly. A star marks what is adsorbed. Each fragment is alone in its cell on a clean face, where a film that grows is crowded and rough. Energies are electronic, with no zero-point energy unless they say so. The slab is Ir80, with its lowest 48 atoms held, in a cell of 1.19 nm² by 25 Å, with a dipole correction. Its k-mesh is 2×2 shifted for structures and 3×3 shifted for energies, which are extrapolated from a Gaussian smearing of 0.2 eV. Each energy had a search for lower electronic states. rev-vdW-DF2's also tested for a magnet, and the other methods have spin only where it found one. Wavenumbers are with the slab held still, so by the reduced mass the stretch of a bond to one of its atoms is too low, by up to about half where that atom is much the lighter. Reactants and products are each at their lowest found, and apart, from runs that aren't among those timed here. Atoms count as bonded within 1.22 times the sum of their covalent radii plus 0.1 Å, and hollows of different stacking aren't told apart.", "search": "The learned potential PET-MAD began 18 scans and 40 guesses with the bonds half made, and refined the lowest, which it also tried at 24 other places. Another learned potential climbed from 32 copies of the lowest tops. DFT tried 1 of the lowest paths, and a lower one may exist. Moves between sites and conformers are taken to be faster than the step. One calculator jumped between all these structures, which is the likely cause of any warning on its trajectory's energy.", "known_errors": ["Against 15 barriers of small molecules on Ru, Rh, Ir and NiAl, derived from measurements (three are those of functionals that match molecular beams, one of them RPBE), the mean absolute error was 0.41 eV (46% of the mean size) in rev-vdW-DF2, 0.50 (55%) in r²SCAN+rVV10, 0.35 (39%) in optB88-vdW and 0.16 (18%) in RPBE. On average rev-vdW-DF2 put the 7 from the gas 0.56 eV (77%) too low, the 5 splittings on the surface 0.29 eV (31%) too low and the 3 recombinations 0.28 eV (22%) too high. In rev-vdW-DF2, 29 differences between them of over 0.2 eV (0.87 on average) were 58% off, and 86% had the right sign. So rev-vdW-DF2 missed our pass mark (0.2 eV and 25%, with differences under 50% off and 85% right in sign). RPBE met it. Trends between faces are barely tested. No measured case had a halogen, a precursor or a large ligand, or was on Mo or a silicide.", "A random 162 steps were searched again on PET-MAD alone, about three times as hard and from another seed. In rev-vdW-DF2 its top was over 0.1 eV lower (about 14% of a typical barrier) in 24, and that much higher in 11. Only 10 of the lower ones were converged saddles that lead to the products, and those were at most 0.5 eV lower.", "As a test of the program alone, VASP made r²SCAN+rVV10 single points on the same structures for 1099 steps of smaller fragments without spin. Its barriers differed from our DFT code's by a mean 0.004 eV (0.6% of their mean size), and by at most 0.03."], "outcome": "The top is a saddle that was converged on DFT's forces, with a negative curvature along its mode. DFT relaxations from its two sides gave the structures before and after it. Those could stop at 0.05 eV/Å, so either may be a shelf and no true minimum.", "top_above_the_reactants_eV": {"rev-vdW-DF2": 0.86, "r²SCAN+rVV10": 0.95, "optB88-vdW": 0.8, "RPBE": 0.76, "range": "0.19 eV, 23% of their mean size (0.15 eV without RPBE)"}, "reaction_energy_eV": {"rev-vdW-DF2": 0.11, "r²SCAN+rVV10": 0.11, "optB88-vdW": 0.06, "RPBE": 0.12, "range": "0.06 eV, of values near zero (0.05 eV without RPBE)", "signs": "agree"}, "rates": {"about": "By transition-state theory, at kT/h over the highest in free energy of the top and the two sides, with no tunnelling, diffusion or count of equivalent paths. Where two fragments meet, a constant is per site, and is to be multiplied by both coverages. The adsorbate's atoms vibrate harmonically on a rigid slab, with imaginary modes and those under 50 cm⁻¹ raised to that, which understates the entropy of what is loosely bound.", "°C": [200, 300, 400], "forward": {"rev-vdW-DF2_zero_point_change_to_the_top_eV": -0.05, "rev-vdW-DF2_prefactor_over_the_top_at_300_°C_per_s": "1.1e+13", "log10_rate_constant_per_s": {"rev-vdW-DF2": [4.4, 5.9, 7.0], "r²SCAN+rVV10": [3.4, 5.1, 6.4], "optB88-vdW": [5.1, 6.5, 7.5], "RPBE": [5.4, 6.8, 7.8], "range": [2.0, 1.7, 1.4], "range_without_RPBE": [1.7, 1.4, 1.1]}}, "backward": {"rev-vdW-DF2_zero_point_change_to_the_top_eV": 0.0, "rev-vdW-DF2_prefactor_over_the_top_at_300_°C_per_s": "1.2e+13", "log10_rate_constant_per_s": {"rev-vdW-DF2": [5.0, 6.4, 7.4], "r²SCAN+rVV10": [4.1, 5.7, 6.8], "optB88-vdW": [5.2, 6.6, 7.6], "RPBE": [6.3, 7.5, 8.3], "range": [2.2, 1.8, 1.5], "range_without_RPBE": [1.1, 0.9, 0.8]}}}, "in_rev-vdW-DF2": {"apart": {"CCCHO*": "C to 3 Ir; C to 2 Ir; C to 1 Ir; O to 2 Ir", "HCO*": "C to 2 Ir; O to 2 Ir", "C2*": "C to 2 Ir (×2)"}, "along_the_path": {"before": {"eV_against_the_top_on_the_structures_mesh": -0.86, "parting_C2–C3_Å": 1.46, "bonded": "C to 2 Ir (×2); C to 1 Ir; O to 1 Ir"}, "top": {"eV_against_the_top_on_the_structures_mesh": 0.0, "parting_C2–C3_Å": 2.14, "bonded": "C to 2 Ir (×2); C to 1 Ir; O to 1 Ir"}, "after": {"eV_against_the_top_on_the_structures_mesh": -0.35, "parting_C2–C3_Å": 3.21, "bonded": "C to 3 Ir; C to 2 Ir; C to 1 Ir; O to 1 Ir"}}, "at_the_top": {"bonds_to_the_slab_Å": {"C1–Ir(s)": [1.98, 2.02], "C2–Ir(s)": [1.97, 2.14], "C3–Ir(s)": [2.0], "O5–Ir(s)": [2.12]}, "own_bonds_Å": {"C1–C2": 1.38, "C3–H4": 1.1, "C3–O5": 1.27}, "bader_charge_e": -0.83, "bader_charges_e": {"C1": -0.31, "C2": -0.3, "C3": 0.69, "H4": 0.11, "O5": -1.02}, "work_function_eV": {"clean": 5.81, "with_it": 5.62}, "d_band_centre_of_the_bonded_atoms_when_clean_eV": -2.02, "largest_move_of_a_slab_atom_Å": 0.21, "wavenumbers_cm-1": "236i 152 233 348 364 392 419 462 556 619 782 1167 1211 1345 2974", "structure_Å": "C1 0.00 0.00 1.24; C2 -0.16 1.35 1.46; C3 1.45 2.65 2.00; H4 1.73 2.11 2.92; O5 1.29 3.90 2.08; Ir(s) -1.41 -0.88 0.10; Ir(s) 1.36 -0.89 0.11; Ir(s) -1.47 1.92 0.10; Ir(s) 1.45 1.88 0.16; Ir(s) 1.31 4.63 0.09"}}, "run_times": ["a search for a fragment's poses with the learned potential PET-MAD (85 atoms): 923 s on 16 vCPUs (Intel Xeon).", "a search for a step's saddles with the learned potential PET-MAD (85 atoms): 1,174 s on 16 vCPUs (AMD EPYC).", "rev-vdW-DF2 search for a saddle and its ends in our DFT code, with the learned potential PET-MAD choosing the steps (85 atoms): 1,763 s on 16 vCPUs (Intel Xeon).", "rev-vdW-DF2 relaxation of a slab in our DFT code (80 atoms): 58 s on 16 vCPUs (Intel Xeon).", "rev-vdW-DF2 single point on a slab in our DFT code, with a search for lower electronic states, 3 runs (80 to 85 atoms): 29 to 641 s each on 16 vCPUs (AMD EPYC).", "r²SCAN+rVV10 single point on a slab in our DFT code, with a search for lower electronic states, 2 runs (80 to 85 atoms): 193 to 245 s each on 16 vCPUs (AMD EPYC).", "optB88-vdW single point on a slab in our DFT code, with a search for lower electronic states, 2 runs (80 to 85 atoms): 49 to 156 s each on 16 vCPUs (AMD EPYC, Intel Xeon).", "RPBE single point on a slab in our DFT code, with a search for lower electronic states, 2 runs (80 to 85 atoms): 56 to 231 s each on 16 vCPUs (AMD EPYC, Intel Xeon).", "searches for saddles and their ends with a learned potential, and not DFT (85 atoms): 28 s on one shared H100.", "rev-vdW-DF2 force constants of an adsorbate by finite differences in our DFT code (85 atoms): 619 s on 16 vCPUs (AMD EPYC)."]}